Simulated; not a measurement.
{"formula": "NdYbSe3", "space_group": "Cmcm", "property": "plasma frequency and Fermi velocity", "method": {"name": "r²SCAN+rVV10", "program": "Our DFT code and BoltzTraP2 26.3.1", "known_error": "In our tests on 28 metals, its plasma frequencies missed the measured ones by 13% in the median and were mostly too high, most of all in the magnets Fe and FeSn, at 1.7 and 2.6 times the measured."}, "notes": ["BoltzTraP2 interpolated the bands from 333 irreducible k-points. The sums over the Fermi surface are at 300 K, without spin–orbit coupling. The plasma frequency is Drude's, unscreened. All electrons are taken to have one mean free path λ, which isn't calculated. Correlations that make electrons heavier are left out.", "These are the figures of the magnetic order that is given, and can change much with that order.", "The remaining notes are on the crystal's structure and ground state.", "Nd is calculated as trivalent, with its 4f electrons held in the core, so their moment and levels are left out. Its PAW file is pslibrary's, regenerated with an added f projector that was set by agreement with VASP.", "r²SCAN binds trivalent Yb too weakly, by about 0.6 eV for each Yb atom beyond its usual error, and divalent YbCl₂ by 0.4, in our tests against measurement. It also puts Yb's filled 4f levels too high, which narrows the gap of a compound of divalent Yb or closes it.", "r²SCAN+rVV10 can give a metal moments that are too large, or that the real one lacks, and can choose the wrong order."], "caution": "The crystal's structure or ground state is in some doubt; see the notes after the results.", "values": {"plasma_frequency_eV": 0.61, "rms_fermi_velocity_1e5_m_per_s": 1.32, "resistivity_times_mean_free_path_1e-16_ohm_m2": 250, "lowest_plasma_frequency_eV": 0.46, "highest_plasma_frequency_eV": 0.75, "resistivity_times_mean_free_path_along_best_axis_1e-16_ohm_m2": 193, "resistivity_times_mean_free_path_along_worst_axis_1e-16_ohm_m2": 364}, "structure": {"cell": {"a": 4.029, "b": 13.077, "c": 9.916}, "sites": [["Nd", "4c", 0, 0.2517, 0.25], ["Yb", "4a", 0, 0, 0], ["Se", "4c", 0, 0.9129, 0.25], ["Se", "8f", 0, 0.355, 0.5657]], "relaxed_in": "r²SCAN+rVV10", "starting_structure": "a measured one from the Crystallography Open Database"}, "ground_state": {"method": "r²SCAN+rVV10", "program": "our DFT code", "energy_above_hull_meV_per_atom": 35, "magnetic_order_without_the_4f_moments_of_Nd": "antiferromagnetic"}, "notes_on_the_results": {"notes": ["The plasma frequency is 0.75 eV along a, 0.57 along b and 0.46 along c, with a root mean square of 0.61. On their own k-mesh, these sums have 0.21 states per eV and atom at the Fermi level.", "The resistivity times λ is 193 × 10⁻¹⁶ Ω m² along a, 245 along b and 364 along c, with a harmonic mean of 250.", "The remaining notes are on the crystal's structure and ground state.", "Two compounds that might be among its lowest competing phases, NdYb₃Se₆ (structure by analogy, space group P2_1/m, with 20 atoms in its primitive cell) and Nd₄Yb₁₁Se₂₂ (structure by analogy, space group C2/m, with 37 atoms in its primitive cell), went uncalculated, so the energy above the hull may be too low.", "With an open 4f shell on Yb, the crystal may really have a gap: in our tests r²SCAN left none in NaYbS₂, to which HSE06 gave 2.2 eV."]}, "run_times": {"this_property": ["Our DFT code, r²SCAN+rVV10 single point with band energies, 10 runs (20 atoms, 200 k-points, spin-polarised): from 5.0 min (bands at 126 k-points) to 9.8 min (bands at 320 k-points) on 16 vCPUs (AMD EPYC), summing to 67 min.", "BoltzTraP2, band interpolation and Boltzmann transport, 3 runs (20 atoms, 16 bands): from 5 s (50 irreducible k-points) to 7 s (333 irreducible k-points) on 4 vCPUs (AMD EPYC), summing to 18 s.", "Together these used 18 vCPU-hours."]}}